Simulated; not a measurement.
{"material": "amorphous Sb₂₅Ge₁₉Se₅₆", "family": "infrared chalcogenide glasses", "design": {"base": "Se", "second": "Sb", "second_percent": 25, "third": "Ge", "third_percent": 19, "fourth": null, "fourth_percent": 0}, "nominal_atomic_percent": {"Ge": 19.0, "Sb": 25.0, "Se": 56.0}, "method": "One cell of this glass, which learned potentials quenched from the melt and DFT then relaxed. One cell's values scatter about the glass's. The melts were cooled under a load, which was chosen to bring six trial glasses near their measured densities. So fast a quench leaves more disorder than a real glass has, and the composition may really crystallise or unmix. VASP then calculated the cells in r²SCAN+rVV10 at one k-point, without spin. A cell counts as relaxed if no force is over 0.15 eV/Å. A learned potential proposes how the ions follow a strain or a field, and directions in which it slides are pinned. That can leave one cell's modulus a fifth too high. The moduli are Voigt's averages, an upper bound. Neighbours are counted within 0.4 Å of the sum of their covalent radii but not across four-membered rings, and their means are over the atoms. The mean bond length averages each kind of bond's median. The formation energy is from the elements' crystals and molecules, whose runs had their own cutoff and k-meshes, with no correction. The electrons' responses are plain r²SCAN's. The spectrum is of independent electrons on a finer mesh, with the empty bands raised by HSE06's shift. Tauc's line is fitted where α is 100,000 to 400,000 per cm. The index is at 1550 nm, from that spectrum alone. The index leaves out the defects' absorption, below the Tauc gap or under 0.25 eV in r²SCAN. A nearly gapless cell's index can be a fifth from the others'.", "check_against_measurements": {"summary": "Against measurements on chalcogenide films and glasses, this method's mean error, and its root-mean-square error in a change, were: density 3% low and 4% (32 cases, and 1 with no value); Young's modulus 14% low and 20% (32 cases); index 7% high and 11% (18 cases); dielectric constant κ 4% high and 24% (8 cases, and 2 with no value); Tauc gap 22% low and 29% (27 cases). Over amorphous materials of all sorts, they were 1% high and 2% for 50 bond lengths, and 1% high and 13% for 53 coordination numbers. Between like materials the Tauc gap did no better than predicting no change. There were too few cases to judge dielectric constant κ. No formation energy or thermal conductivity was compared.", "properties": {"density": {"bar": "met", "least_change_taken_as_resolved": "10%"}, "Young's modulus": {"bar": "missed, with an error in a change of 20%, against a bar of 13% and 44% for predicting no change", "least_change_taken_as_resolved": "22%"}, "refractive index": {"bar": "missed, with an error in a change of 11%, against a bar of 3.5% and 22% for predicting no change", "least_change_taken_as_resolved": "13%"}, "mean bond length": {"bar": "missed, with an error in a change of 2.7% among films, against a bar of 2% and 22% for predicting no change", "least_change_taken_as_resolved": "4%"}, "mean coordination number": {"bar": "missed, with an error in a change of 13% (15% among films), against a bar of 10% and 69% for predicting no change", "least_change_taken_as_resolved": "17%"}}, "failed": {"Tauc gap, between like materials": "an error in a change of 29%, against a bar of 9% and 24% for predicting no change"}}, "atoms_in_the_cell": {"Ge": 19, "Sb": 26, "Se": 57}, "density_g_per_cm3": 4.946, "youngs_modulus_gpa": 18.572, "mean_coordination": 2.667, "mean_bond_length_angstrom": 2.555, "formation_energy_ev_per_atom": -0.165, "static_dielectric_constant": 24.409, "refractive_index": 3.312, "tauc_gap_ev": 1.218, "bulk_modulus_gpa": 14.25, "shear_modulus_gpa": 7.239, "electronic_dielectric_constant": 10.725, "hse06_gap_between_levels_at_gamma_ev": 0.93, "failures": [], "structure_from_the_learned_potential": {"cubic_cell_side_angstrom": 14.352, "positions_angstrom": {"Ge": [[6.944, 6.184, 8.953], [8.444, 13.311, 4.402], [2.728, 1.673, 4.55], [12.886, 13.072, 11.046], [7.643, 8.809, 4.436], [10.658, 13.815, 3.309], [12.728, 5.345, 0.312], [7.596, 2.948, 3.734], [0.917, 4.752, 6.304], [0.585, 8.803, 11.409], [6.82, 10.742, 7.263], [12.529, 5.937, 3.745], [14.117, 12.364, 5.662], [13.956, 8.256, 13.637], [7.64, 8.903, 8.879], [0.125, 10.584, 8.23], [3.933, 1.369, 0.983], [9.698, 10.197, 2.092], [7.851, 9.317, 13.137]], "Sb": [[3.522, 8.758, 9.699], [1.673, 13.687, 13.805], [8.502, 13.542, 9.876], [10.106, 6.843, 6.519], [5.139, 9.584, 1.529], [12.615, 2.826, 9.438], [12.662, 0.985, 4.103], [10.099, 3.376, 2.713], [5.575, 8.215, 12.184], [7.772, 13.175, 0.317], [5.868, 4.463, 0.454], [1.473, 5.307, 8.917], [2.865, 13.235, 4.472], [4.97, 4.936, 5.885], [5.745, 12.678, 10.313], [13.487, 2.186, 12.119], [6.724, 1.433, 7.147], [9.553, 2.988, 9.671], [11.447, 7.786, 0.344], [1.35, 7.859, 2.307], [9.161, 5.124, 12.26], [3.404, 8.144, 5.727], [5.538, 2.091, 11.27], [11.792, 13.233, 0.046], [11.137, 9.913, 10.5], [0.549, 1.298, 8.379]], "Se": [[8.438, 12.463, 6.692], [7.517, 7.052, 6.057], [2.225, 7.049, 11.259], [2.086, 10.598, 10.957], [6.509, 5.841, 11.472], [2.738, 2.823, 2.44], [0.507, 12.853, 3.452], [8.052, 10.395, 10.819], [11.46, 0.457, 11.953], [4.47, 5.999, 8.269], [0.62, 14.138, 10.728], [8.388, 5.131, 0.393], [7.188, 8.097, 2.214], [13.265, 5.303, 9.471], [10.824, 2.54, 5.068], [0.602, 2.491, 5.456], [9.762, 0.567, 1.348], [6.244, 1.873, 0.621], [7.675, 11.79, 2.633], [10.148, 5.953, 3.525], [6.695, 0.65, 4.133], [2.42, 5.763, 4.708], [9.365, 1.0, 7.965], [7.65, 3.657, 6.076], [0.909, 9.762, 0.614], [10.003, 9.121, 8.17], [3.608, 13.445, 1.49], [7.76, 0.78, 11.85], [4.788, 11.654, 8.121], [2.074, 2.934, 9.771], [14.139, 0.546, 0.59], [13.348, 8.593, 9.568], [1.764, 12.741, 6.897], [2.203, 9.647, 4.011], [6.038, 4.664, 3.048], [4.385, 0.46, 9.661], [12.516, 14.011, 6.339], [11.878, 12.115, 9.144], [11.564, 3.66, 13.406], [13.109, 8.076, 2.883], [13.227, 10.259, 6.102], [9.618, 11.849, 13.503], [10.474, 7.337, 12.211], [4.324, 7.593, 0.055], [6.713, 3.268, 9.191], [9.873, 5.477, 8.848], [0.513, 6.016, 13.834], [6.001, 10.992, 13.829], [1.664, 8.466, 7.667], [4.054, 2.529, 6.428], [13.087, 5.762, 6.029], [11.683, 11.766, 2.533], [9.836, 9.604, 4.562], [13.4, 4.224, 2.371], [5.849, 10.234, 5.119], [13.179, 11.449, 12.736], [2.9, 1.607, 13.209]]}}, "structure_relaxed_by_dft": {"cubic_cell_side_angstrom": 14.482, "positions_angstrom": {"Ge": [[7.226, 6.437, 9.007], [8.816, 13.567, 4.566], [2.588, 1.64, 4.391], [13.083, 13.281, 10.863], [7.45, 9.162, 4.714], [10.796, 13.928, 3.028], [12.638, 5.386, 0.406], [7.801, 3.225, 3.743], [0.984, 4.749, 6.267], [0.784, 8.601, 11.655], [6.618, 10.802, 7.831], [12.687, 5.975, 3.859], [14.26, 12.444, 5.639], [13.669, 8.537, 13.671], [7.872, 8.969, 8.967], [0.594, 10.477, 8.131], [3.809, 1.265, 0.835], [9.448, 10.621, 2.224], [8.532, 9.662, 14.4]], "Sb": [[4.077, 8.586, 10.448], [1.536, 13.774, 13.722], [8.256, 12.733, 10.446], [10.17, 7.214, 6.825], [4.805, 9.869, 1.639], [12.587, 2.786, 9.566], [12.889, 0.883, 3.82], [10.258, 3.518, 2.667], [5.983, 8.371, 12.759], [8.039, 13.446, 0.15], [5.843, 4.273, 0.361], [1.712, 5.525, 8.856], [2.809, 13.37, 4.332], [4.806, 4.802, 5.736], [5.386, 12.75, 10.993], [13.966, 3.309, 12.001], [7.104, 1.516, 6.999], [9.215, 2.673, 9.956], [10.807, 7.375, 0.48], [1.172, 7.881, 2.136], [9.099, 5.178, 12.474], [3.528, 8.091, 5.562], [5.59, 2.206, 11.207], [12.059, 13.412, 14.166], [11.769, 10.076, 10.468], [0.574, 1.453, 8.551]], "Se": [[8.014, 12.702, 7.861], [7.609, 7.23, 6.081], [2.415, 6.744, 11.477], [2.387, 10.355, 11.333], [6.647, 6.014, 11.566], [2.678, 2.783, 2.291], [0.47, 12.823, 3.368], [8.044, 10.106, 11.049], [11.506, 0.231, 11.887], [4.28, 5.652, 8.189], [0.765, 14.19, 10.587], [8.616, 5.629, 0.466], [6.597, 8.264, 2.693], [13.376, 5.155, 10.24], [10.99, 2.386, 4.874], [0.556, 2.516, 5.357], [10.144, 0.563, 0.884], [6.113, 1.701, 0.502], [7.736, 12.382, 2.623], [10.3, 5.971, 3.633], [7.118, 0.922, 4.14], [2.434, 5.725, 4.548], [9.615, 1.152, 7.936], [7.767, 3.896, 6.068], [0.721, 9.899, 0.611], [10.074, 9.56, 8.038], [3.352, 13.437, 1.256], [7.933, 1.208, 11.851], [4.58, 11.358, 8.962], [2.138, 3.086, 9.829], [14.101, 0.616, 0.335], [13.775, 8.605, 9.524], [1.82, 12.974, 6.783], [2.372, 9.616, 3.838], [6.053, 4.626, 2.937], [4.722, 0.362, 9.614], [12.553, 14.04, 6.076], [12.117, 12.217, 8.984], [11.804, 3.573, 13.548], [13.218, 8.141, 3.1], [13.616, 10.258, 6.121], [9.661, 11.746, 13.5], [10.714, 7.208, 12.352], [4.176, 7.792, 0.213], [6.755, 3.432, 9.152], [9.69, 5.786, 8.926], [0.195, 6.261, 14.037], [6.36, 10.99, 14.209], [2.158, 8.502, 7.695], [4.084, 2.339, 6.184], [13.221, 5.644, 6.147], [11.627, 11.754, 2.321], [9.648, 9.994, 4.564], [13.526, 4.29, 2.416], [5.768, 10.639, 5.575], [13.44, 11.442, 12.342], [2.791, 1.529, 13.174]]}}, "run_times": ["melt and quench on a learned NEP in LAMMPS, and an anneal on PET-MAD-S 1.6, 6 runs (98 to 102 atoms): 1,526 to 1,985 s each on 4 vCPUs (AMD EPYC).", "r²SCAN+rVV10 relaxation in VASP, 6 runs (98 to 102 atoms): 960 to 4,213 s each on 16 vCPUs (AMD EPYC).", "r²SCAN response to a field in VASP, 4 runs (98 to 102 atoms): 1,042 to 2,010 s each on 16 vCPUs (AMD EPYC, Intel Xeon).", "r²SCAN+rVV10 force constants in VASP, 4 runs (98 to 102 atoms): 493 to 712 s each on 16 vCPUs (AMD EPYC).", "r²SCAN+rVV10 elastic constants in VASP, 6 runs (98 to 102 atoms): 672 to 1,498 s each on 16 vCPUs (AMD EPYC).", "HSE06 levels in VASP, 4 runs (98 to 102 atoms): 156 to 237 s each on 16 vCPUs (AMD EPYC, Intel Xeon).", "r²SCAN optical spectrum in VASP, 4 runs (98 to 102 atoms): 512 to 948 s each on 16 vCPUs (AMD EPYC)."]}